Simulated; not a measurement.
{"formula": "Pd5Ag4", "space_group": "I4/mmm", "property": "relaxed structure and formation energy", "method": {"name": "r²SCAN", "program": "dft", "known_error": "On alloys and other crystals with few anions or none in our tests, it missed measured formation enthalpies by 0.05 eV per atom and volumes by 1.5% on average. Its competing phases and elements may have used any of our builds. Put on one zero, their energies agreed within 0.13 meV per atom in nine of ten, but about one magnetic run in fifty ended in another state."}, "notes": ["A learned potential took the relaxation's first steps, and DFT finished it. No distortion of lower symmetry was looked for, except any that an order of spins or orbitals brings, so the crystal may be unstable against one.", "The hull is built from a list of measured and predicted phases of these elements, in the same method. Most of those were relaxed by a learned potential and then loosely by DFT, which in a few left the potential's cell as it was.", "In our tests the cohesive energies of 22 transition metals missed by 0.4 eV per atom on average, and a compound carries its elements' errors in proportion.", "The states at the Fermi level are averaged over about 0.1 eV.", "A label such as Pd1 counts that element's sites, in the structure's order.", "The formation energy is relative to fcc Pd (ferromagnetic in r²SCAN, unlike the real metal; the moments lower that metal by about 10 meV per Pd atom) and fcc Ag."], "structure": {"cell": {"a": 8.433, "c": 4.022}, "sites": [["Pd", "2a", 0, 0, 0], ["Pd", "8i", 0.337, 0, 0], ["Ag", "8h", 0.3332, 0.3332, 0]], "relaxed_in": "r²SCAN", "before_relaxation": {"source": "a calculated one from the Alexandria database", "space_group": "I4/mmm", "cell": {"a": 8.538, "c": 4.054}, "sites": [["Pd", "2a", 0, 0, 0], ["Pd", "8i", 0.3375, 0, 0], ["Ag", "8h", 0.3332, 0.3332, 0]]}}, "values": {"formation_energy_eV_per_atom": -0.055, "energy_above_hull_meV_per_atom": 13, "cohesive_energy_eV_per_atom": 3.61, "band_gap_eV": 0.0, "states_at_fermi_level_per_eV_per_atom": 0.51, "unenhanced_sommerfeld_coefficient_mJ_per_K2_per_mol_of_atoms": 1.21, "density_g_per_cm3": 11.19, "volume_Å3_per_atom": 15.89, "magnetic_order": "none", "dimensions_of_bonding": 3, "is_polar": false, "nearest_neighbours_Å": {"Pd–Pd": 2.75, "Pd–Ag": 2.81}, "neighbours": {"Pd1": "8 Ag at 2.83 Å and 4 Pd at 2.84 Å [cuboctahedron]", "Pd2": "6 Pd (1 at 2.75, 4 at 2.80 and 1 at 2.84 Å) and 6 Ag (2 at 2.81 and 4 at 2.84 Å) [cuboctahedron]", "Ag": "8 Pd (2 at 2.81, 2 at 2.83 and 4 at 2.84 Å) and 4 Ag (2 at 2.81 and 2 at 2.83 Å) [cuboctahedron]"}, "lowest_mixture_of_other_formulas": [{"formula": "PdAg", "space_group": "R-3m", "share_of_atoms": 0.889, "formation_energy_eV_per_atom": -0.076, "structure_is_from": "the Materials Project"}, {"formula": "Pd", "share_of_atoms": 0.111}], "energy_above_that_mixture_meV_per_atom": 13}, "notes_on_the_results": {"notes": ["Another structure of this formula, one from Alexandria in space group I4/mmm too, lies 3 meV per atom below the crystal, which counts as a tie, and has nearly the same volume.", "No lower state came from starting with parallel or opposed spins."]}, "run_times": {"relaxation_and_ground_state": ["The learned potential PET-MAD, first guess at the structure, which DFT may not use (9 atoms): 9 s on 4 vCPUs (AMD EPYC).", "r²SCAN single point, 9 runs (9 atoms): from 15 s (320 k-points, light settings) to 88 s (320 k-points, spin-polarised, light settings) on 4 vCPUs (Intel Xeon), summing to 5.8 min.", "r²SCAN single point, 3 runs (18 atoms, 160 k-points, spin-polarised, light settings): 20 to 22 s each on 16 vCPUs (Intel Xeon), summing to 63 s.", "r²SCAN relaxation (9 atoms, 320 k-points, 5 steps): 34 s on 4 vCPUs (Intel Xeon).", "r²SCAN relaxation (9 atoms, 648 k-points, 5 steps): 15 s on 16 vCPUs (Intel Xeon).", "r²SCAN single point with band energies (9 atoms, 320 k-points, bands at 150 k-points): 10 s on 16 vCPUs (Intel Xeon).", "Together these used 50 vCPU-minutes."]}}